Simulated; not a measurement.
{"step": "SiCl2N(C(CH3)(NCH3))(CH3)* → Me-amd* + SiCl2*", "abbreviations": {"Me-amd": "N,N'-dimethylacetamidinate, C4H9N2"}, "face": "CoSi₂(110)", "about": "Part of a network of reactions for the thermal atomic layer deposition of CoSi2 on itself. The slab was cut from the crystal at rev-vdW-DF2's lattice (a = 5.349 Å), and is 7.6 Å thick, with its lowest 60% of atoms held and Co and Si outermost. In rev-vdW-DF2 its surface energy is 16% above that of the lowest face that was tried, (111), at chemical potentials midway between those of the film's equilibria with its two neighbouring solids. In rev-vdW-DF2's tests of this slab with Cl, CO and an adatom, a finer k-mesh than the energies' moved an energy of adsorption by up to 0.03 eV (1.8%), a wider cell (where the site was the same) by 0.02 eV (1.3%), and more held layers by 0.03 eV (1.8%), where the percentages are of those energies' mean size.", "method": "Plane-wave PAW DFT in our DFT code. rev-vdW-DF2 made the structures and vibrations, from starts that learned potentials proposed, and r²SCAN+rVV10, optB88-vdW and RPBE are single points on those structures. optB88-vdW is close kin to rev-vdW-DF2, so their agreement shows little, and RPBE has no dispersion, so it binds large fragments too weakly. A star marks what is adsorbed. Each fragment is alone in its cell on a clean face, where a film that grows is crowded and rough. Energies are electronic, with no zero-point energy unless they say so. The slab is Co30Si60, with its lowest 54 atoms held, in a cell of 1.21 nm² by 25 Å, with a dipole correction. Its k-mesh is 2×2 shifted for structures and 3×3 shifted for energies, which are extrapolated from a Gaussian smearing of 0.2 eV. Each energy had a search for lower electronic states. rev-vdW-DF2's also tested for a magnet, and the other methods have spin only where it found one. Wavenumbers are with the slab held still, so by the reduced mass the stretch of a bond to one of its atoms is too low, by up to about half where that atom is much the lighter. Reactants and products are each at their lowest found, and apart, from runs that aren't among those timed here. Atoms count as bonded within 1.22 times the sum of their covalent radii plus 0.1 Å, and hollows of different stacking aren't told apart.", "search": "The learned potential PET-MAD began 18 scans and 40 guesses with the bonds half made, and refined the lowest, which it also tried at 24 other places. Another learned potential climbed from 32 copies of the lowest tops. DFT tried 3 of the lowest paths, and a lower one may exist. Moves between sites and conformers are taken to be faster than the step. One calculator jumped between all these structures, which is the likely cause of any warning on its trajectory's energy.", "known_errors": ["Against 15 barriers of small molecules on Ru, Rh, Ir and NiAl, derived from measurements (three are those of functionals that match molecular beams, one of them RPBE), the mean absolute error was 0.41 eV (46% of the mean size) in rev-vdW-DF2, 0.50 (55%) in r²SCAN+rVV10, 0.35 (39%) in optB88-vdW and 0.16 (18%) in RPBE. On average rev-vdW-DF2 put the 7 from the gas 0.56 eV (77%) too low, the 5 splittings on the surface 0.29 eV (31%) too low and the 3 recombinations 0.28 eV (22%) too high. In rev-vdW-DF2, 29 differences between them of over 0.2 eV (0.87 on average) were 58% off, and 86% had the right sign. So rev-vdW-DF2 missed our pass mark (0.2 eV and 25%, with differences under 50% off and 85% right in sign). RPBE met it. Trends between faces are barely tested. No measured case had a halogen, a precursor or a large ligand, or was on Mo or a silicide.", "A random 162 steps were searched again on PET-MAD alone, about three times as hard and from another seed. In rev-vdW-DF2 its top was over 0.1 eV lower (about 14% of a typical barrier) in 24, and that much higher in 11. Only 10 of the lower ones were converged saddles that lead to the products, and those were at most 0.5 eV lower.", "As a test of the program alone, VASP made r²SCAN+rVV10 single points on the same structures for 1099 steps of smaller fragments without spin. Its barriers differed from our DFT code's by a mean 0.004 eV (0.6% of their mean size), and by at most 0.03."], "outcome": "The top is a saddle that was converged on DFT's forces, with a negative curvature along its mode. DFT relaxations from its two sides gave the structures before and after it. Those could stop at 0.05 eV/Å, so either may be a shelf and no true minimum.", "top_above_the_reactants_eV": {"rev-vdW-DF2": 0.27, "r²SCAN+rVV10": 0.49, "optB88-vdW": 0.17, "RPBE": -0.05, "range": "0.54 eV, 220% of their mean size (0.32 eV without RPBE)"}, "reaction_energy_eV": {"rev-vdW-DF2": 0.0, "r²SCAN+rVV10": 0.13, "optB88-vdW": -0.1, "RPBE": -0.58, "range": "0.71 eV, 351% of their mean size (0.23 eV without RPBE)", "signs": "differ"}, "rates": {"about": "By transition-state theory, at kT/h over the highest in free energy of the top and the two sides, with no tunnelling, diffusion or count of equivalent paths. Where two fragments meet, a constant is per site, and is to be multiplied by both coverages. The adsorbate's atoms vibrate harmonically on a rigid slab, with imaginary modes and those under 50 cm⁻¹ raised to that, which understates the entropy of what is loosely bound.", "°C": [200, 300, 400], "forward": {"rev-vdW-DF2_zero_point_change_to_the_top_eV": -0.01, "rev-vdW-DF2_prefactor_over_the_top_at_300_°C_per_s": "6.3e+13", "log10_rate_constant_per_s": {"rev-vdW-DF2": [10.9, 11.5, 11.9], "r²SCAN+rVV10": [8.6, 9.6, 10.2], "optB88-vdW": [12.0, 12.3, 12.6], "RPBE": [13.0, 13.1, 13.1], "range": [4.4, 3.5, 2.9], "range_without_RPBE": [3.4, 2.7, 2.4]}}, "backward": {"rev-vdW-DF2_zero_point_change_to_the_top_eV": 0.0, "rev-vdW-DF2_prefactor_over_the_top_at_300_°C_per_s": "4.6e+11", "log10_rate_constant_per_s": {"rev-vdW-DF2": [8.8, 9.3, 9.6], "r²SCAN+rVV10": [7.8, 8.5, 8.9], "optB88-vdW": [8.8, 9.3, 9.6], "RPBE": [4.7, 5.8, 6.6], "range": [4.1, 3.5, 3.0], "range_without_RPBE": [1.0, 0.8, 0.7]}}}, "in_rev-vdW-DF2": {"apart": {"SiCl2N(C(CH3)(NCH3))(CH3)*": "N to 1 Co and 1 Si; C to 1 Co; N to 1 Si; Si to 1 Co and 1 Si", "Me-amd*": "N to 1 Co; N to 1 Si", "SiCl2*": "Si to 1 Co and 1 Si"}, "along_the_path": {"before": {"eV_against_the_top_on_the_structures_mesh": -0.06, "parting_N11–Si16_Å": 2.03, "bonded": "N to 1 Co; N to 1 Si; Si to 1 Co and 1 Si"}, "top": {"eV_against_the_top_on_the_structures_mesh": 0.0, "parting_N11–Si16_Å": 2.43, "bonded": "N to 1 Co; N to 1 Si; Si to 1 Co"}, "after": {"eV_against_the_top_on_the_structures_mesh": -0.38, "parting_N11–Si16_Å": 3.76, "bonded": "N to 1 Co; N to 1 Si; Si to 1 Co and 1 Si"}}, "at_the_top": {"bonds_to_the_slab_Å": {"N5–Co(s)": [1.98], "N11–Si(s)": [1.94], "Si16–Co(s)": [2.13]}, "own_bonds_Å": {"C1–N5": 1.47, "N5–C6": 1.31, "C6–C7": 1.5, "C6–N11": 1.39, "N11–C12": 1.47, "Si16–Cl17": 2.1, "Si16–Cl18": 2.1}, "bader_charge_e": -0.42, "bader_charges_e": {"C1": 0.32, "N5": -1.11, "C6": 0.98, "C7": 0.02, "N11": -1.35, "C12": 0.28, "Si16": 1.65, "Cl17": -0.73, "Cl18": -0.73}, "work_function_eV": {"clean": 5.09, "with_it": 4.17}, "d_band_centre_of_the_bonded_atoms_when_clean_eV": -1.17, "largest_move_of_a_slab_atom_Å": 0.28, "wavenumbers_cm-1": "130i 40 52 69 97 109 120 129 136 142 151 205 236 243 253 281 335 353 386 462 475 518 525 565 608 794 937 1006 1013 1083 1087 1104 1116 1142 1280 1355 1377 1403 1410 1421 1424 1438 1446 1474 1554 2910 2924 2954 2992 3000 3010 3024 3034 3091", "structure_Å": "C1 0.00 0.00 2.92; H2 -0.04 -1.09 2.75; H3 -0.08 0.21 3.99; H4 0.98 0.35 2.58; N5 -1.03 0.67 2.12; C6 -2.10 1.14 2.72; C7 -2.49 0.85 4.14; H8 -3.52 0.48 4.16; H9 -1.86 0.08 4.59; H10 -2.44 1.75 4.76; N11 -2.91 2.02 2.01; C12 -4.27 2.25 2.53; H13 -4.89 1.34 2.45; H14 -4.75 3.04 1.92; H15 -4.25 2.60 3.57; Si16 -1.91 4.23 2.14; Cl17 -0.32 3.68 3.39; Cl18 -3.17 5.14 3.55; Co(s) -0.72 0.78 0.17; Si(s) -2.56 2.17 0.11; Co(s) -1.96 4.40 0.02"}}, "notes": ["In RPBE the top lies below the reactants or the products, so the barrier is only the rise to the higher of those."], "run_times": ["a search for a fragment's poses with the learned potential PET-MAD (108 atoms): 1,603 s on 16 vCPUs (Intel Xeon).", "a search for a step's saddles with the learned potential PET-MAD (108 atoms): 1,373 s on 16 vCPUs (Intel Xeon).", "rev-vdW-DF2 search for a saddle and its ends in our DFT code, with the learned potential PET-MAD choosing the steps (108 atoms): 568 s on 16 vCPUs (AMD EPYC).", "rev-vdW-DF2 relaxation of a slab in our DFT code (90 atoms): 25 s on 16 vCPUs (AMD EPYC).", "rev-vdW-DF2 single point on a slab in our DFT code, with a search for lower electronic states, 3 runs (90 to 108 atoms): 59 to 937 s each on 16 vCPUs (AMD EPYC, Intel Xeon).", "r²SCAN+rVV10 single point on a slab in our DFT code, with a search for lower electronic states, 2 runs (90 to 108 atoms): 132 to 558 s each on 16 vCPUs (AMD EPYC, Intel Xeon).", "optB88-vdW single point on a slab in our DFT code, with a search for lower electronic states, 2 runs (90 to 108 atoms): 75 to 154 s each on 16 vCPUs (Intel Xeon).", "RPBE single point on a slab in our DFT code, with a search for lower electronic states, 2 runs (90 to 108 atoms): 38 to 80 s each on 16 vCPUs (AMD EPYC, Intel Xeon).", "searches for saddles and their ends with a learned potential, and not DFT (108 atoms): 14 s on one shared H100.", "rev-vdW-DF2 force constants of an adsorbate by finite differences in our DFT code, 3 runs (108 atoms): 632 to 1,234 s each on 16 vCPUs (AMD EPYC, Intel Xeon)."]}